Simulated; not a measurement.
{"material": "amorphous SiO₂/largely crystalline HfO₂ with an oxide layer of 75% Mg and 25% Sr", "family": "dipole layers between amorphous silica and largely crystalline hafnia", "design": {"dopant": "Sr", "codopant": "Mg", "share": 75}, "added_cations_1e14_per_cm2": {"Mg": 5.44, "Sr": 1.81}, "method": "Learned potentials made this structure. NEP89 quenched the two films, and PET-MAD relaxed them, and then, with every mass set to 25 u, melted the middle of the stack at 5000 K, held it at 3200 K for 4.5 ps, cooled it to 1400 K in 9 ps and then to 100 K, and relaxed it. r²SCAN at 500 eV (PAW, Γ point, dipole correction) then relaxed it for up to 12 steps, towards 0.12 eV/Å. Atoms tagged 0 stayed where the potentials put them, and those tagged 2 moved as one body. The undoped stacks' and crystalline oxides' values were calculated beforehand in the DFT code, with the same PAW files. A threshold shift is the vacuum step of a blank, which is the same stack with a layer of HfO₂, less this stack's.", "check_against_measurements": "This method missed its check: for six elements, differences between mean shifts were 0.32 V off, where 0.25 was allowed and predicting no change gives 0.44. That supports a large change's direction, and not its size. The other quantities are unchecked. Measured with Sr alone, in other stacks: the most negative of five caps of unknown dose (Kirsch et al., Applied Physics Letters, 2008), whose shifts were 0.25 to 0.6 V in size (Sivasubramani et al., VLSI Symposium 2007).", "limits": "There is no silicon channel, gate metal or fixed charge, and the layer was put at the interface by hand. The potentials have no explicit long-range electrostatics. PET-MAD's energies favour large dipoles more than r²SCAN's do, so it probably exaggerates differences between layers. The slab's free faces can set its gap. The melt's height is fixed by an assumed volume for each oxide, which the added thickness mostly repeats.", "note": "This is one small glass. Its step scatters from glass to glass by 0.6 to 1.2 V, depending on the layer, so only the mean of many is a prediction. A state's shares are as the DFT code divides it among the atoms, and another division would give other shares.", "zero_of_the_shifts": "The blank only adds HfO₂ to HfO₂, which should shift nothing, yet its vacuum step lies 0.26 ± 0.05 V from that of the stack with no layer, for an unknown cause. So the zero of these shifts is unsure by about that much, and those from the blank were mostly more negative than the measured ones.", "threshold_shift_of_all_cells_V": {"mean": -0.595, "standard_error": 0.08, "cells": 128, "mean_from_the_stack_with_no_layer": -0.33}, "r2SCAN": {"vacuum_step_hafnia_less_silica_eV": -1.403, "slab_gap_eV": 3.991, "highest_filled_state_shares": {"Si": 0.03, "O": 0.95, "Hf": 0.0, "Mg": 0.02, "Sr": 0.0}, "lowest_empty_state_shares": {"Si": 0.0, "O": 0.4, "Hf": 0.6, "Mg": 0.0, "Sr": 0.0}, "threshold_shift_V": -0.999, "largest_force_left_eV_per_angstrom": 0.108, "dopants": {"Mg": {"effective_coordination_number": 3.96, "oxygen_bond_angstrom": 2.006, "share_of_its_oxygens_on_Si": 0.82, "share_of_its_oxygens_on_Hf": 0.41}, "Sr": {"effective_coordination_number": 4.82, "oxygen_bond_angstrom": 2.529, "share_of_its_oxygens_on_Si": 1.0, "share_of_its_oxygens_on_Hf": 0.0}}, "Si_O_Si_bridges": 38, "oxygens_on_one_Si": 20, "O_O_bonds": 0}, "structure_from_the_learned_potentials": {"cell_angstrom": [10.5, 10.5, 28.0], "elements": "Si O O O O O Si Si Si O O Si O O O O Si O Si O O Si Si O O O Si O O Si O O Si Si O Si O Si O O Si Si Si O O O O O Si O O O O O O O O O Si O O O Si O Si O Si O O O Si O Hf Hf Hf O O O O O O O O O O O O Hf Hf Hf O O Hf Hf Hf O Hf Hf O Hf Hf O O O O O Hf O O O Hf Hf O Hf O O O Hf O Hf O O O O O O O O Hf O O O O O O Hf Hf Hf O Hf O O O O O O O Mg Sr O O Sr O Mg O Mg Mg Mg Mg O", "tags": "1110001011101001010110000001010001111000110010010101001010110110100101012222112221122111111211222121212111221111211122122111122222122121222111221111111111111111", "positions_angstrom": [[9.273, 4.92, 11.263], [8.899, 5.086, 9.682], [1.778, 9.986, 10.499], [1.648, 9.165, 5.461], [3.771, 7.743, 5.083], [7.476, 1.032, 5.724], [0.18, 2.68, 12.434], [8.667, 5.42, 8.137], [8.384, 7.022, 15.409], [9.292, 3.292, 11.667], [2.425, 6.04, 14.013], [5.131, 8.196, 5.87], [6.249, 2.567, 14.092], [7.151, 5.95, 8.017], [3.136, 3.356, 7.026], [8.41, 8.091, 14.254], [9.757, 3.975, 6.115], [8.076, 5.558, 12.121], [4.71, 3.02, 6.998], [5.096, 5.561, 12.99], [1.882, 4.365, 9.209], [0.182, 9.459, 6.077], [2.316, 7.725, 5.78], [6.136, 0.165, 7.746], [9.752, 8.157, 5.74], [8.655, 4.036, 7.304], [6.038, 0.501, 6.187], [9.98, 9.23, 11.9], [9.465, 2.635, 5.31], [1.669, 4.481, 10.843], [4.958, 1.707, 6.06], [1.26, 6.576, 5.36], [10.224, 6.617, 5.925], [1.157, 10.233, 15.464], [0.299, 1.032, 12.44], [5.473, 1.118, 9.03], [5.306, 0.229, 13.256], [5.891, 5.716, 7.028], [1.317, 1.88, 8.328], [0.708, 3.971, 6.832], [3.322, 9.521, 10.275], [3.553, 5.083, 13.2], [0.189, 0.71, 8.487], [9.818, 6.382, 7.496], [6.241, 8.385, 12.257], [0.458, 9.828, 7.653], [9.933, 0.17, 5.361], [6.418, 1.309, 10.287], [9.016, 1.282, 6.078], [1.363, 2.979, 11.334], [6.062, 6.858, 5.854], [10.08, 0.48, 9.963], [9.345, 1.273, 7.698], [4.539, 5.926, 7.92], [3.5, 8.013, 9.636], [2.402, 7.455, 7.39], [4.504, 10.045, 17.258], [9.585, 5.311, 5.187], [0.384, 10.374, 11.274], [0.358, 5.391, 11.295], [4.741, 8.423, 7.441], [4.26, 8.573, 14.178], [6.589, 0.988, 14.058], [5.104, 2.772, 8.543], [4.99, 9.162, 12.847], [5.697, 9.625, 5.364], [1.774, 3.389, 7.897], [1.194, 9.854, 17.1], [5.662, 4.224, 6.429], [3.507, 3.708, 14.015], [3.788, 7.325, 8.196], [4.148, 0.188, 9.487], [4.521, 4.44, 22.477], [8.021, 9.692, 22.495], [6.27, 1.775, 21.38], [8.021, 0.66, 21.103], [2.814, 7.247, 19.258], [10.177, 0.426, 15.452], [6.272, 8.398, 22.864], [4.522, 3.186, 20.892], [8.024, 8.441, 20.91], [6.389, 7.259, 19.044], [1.144, 4.732, 16.98], [6.268, 5.587, 22.91], [6.267, 0.341, 22.916], [6.19, 4.555, 18.927], [6.223, 2.038, 19.208], [2.82, 6.012, 17.585], [4.547, 8.642, 18.783], [6.223, 5.967, 17.362], [4.466, 7.255, 17.276], [4.521, 0.659, 21.095], [9.922, 5.964, 17.55], [1.058, 3.368, 18.752], [4.52, 9.694, 22.492], [1.02, 0.66, 21.096], [1.02, 4.441, 22.482], [8.039, 3.479, 18.786], [4.523, 8.439, 20.908], [6.342, 0.722, 17.574], [8.019, 4.439, 22.48], [9.908, 4.523, 18.986], [2.77, 0.344, 22.913], [7.926, 0.484, 13.351], [2.84, 2.051, 19.238], [4.569, 4.732, 16.932], [2.772, 7.029, 21.389], [9.767, 3.148, 22.856], [9.867, 9.819, 18.926], [1.04, 1.912, 17.388], [4.556, 3.4, 18.737], [1.054, 8.629, 18.806], [9.774, 8.4, 22.866], [8.084, 8.677, 18.757], [9.75, 2.048, 19.231], [8.401, 7.51, 17.034], [8.021, 5.915, 21.097], [9.77, 1.778, 21.384], [6.282, 9.77, 19.044], [9.772, 7.031, 21.39], [2.772, 5.588, 22.91], [2.77, 9.794, 19.061], [2.604, 0.514, 15.469], [9.772, 7.277, 19.224], [1.069, 9.061, 14.389], [2.772, 3.148, 22.848], [1.016, 3.187, 20.898], [9.772, 0.343, 22.917], [2.771, 1.777, 21.378], [8.02, 3.188, 20.895], [2.823, 4.559, 18.955], [9.77, 5.588, 22.91], [1.022, 5.912, 21.096], [8.024, 2.102, 17.298], [1.021, 8.438, 20.908], [9.682, 0.817, 17.485], [1.021, 9.694, 22.491], [6.271, 7.03, 21.388], [6.269, 3.146, 22.849], [2.8, 0.766, 17.626], [8.058, 4.985, 17.412], [1.145, 7.212, 17.351], [4.522, 5.913, 21.092], [2.771, 8.4, 22.862], [8.024, 10.098, 17.302], [6.892, 6.307, 15.361], [6.205, 0.448, 15.549], [4.395, 10.169, 15.267], [7.754, 9.977, 11.108], [4.498, 2.102, 17.122], [0.324, 3.384, 13.829], [6.443, 3.551, 11.906], [2.976, 5.031, 11.612], [9.46, 9.715, 13.831], [3.733, 9.251, 11.818], [6.747, 6.685, 13.18], [0.856, 4.888, 14.827], [4.773, 3.248, 15.336], [2.463, 7.932, 13.754], [9.708, 6.032, 15.46]]}, "structure_after_r2SCAN": {"cell_angstrom": [10.5, 10.5, 28.0], "elements": "Si O O O O O Si Si Si O O Si O O O O Si O Si O O Si Si O O O Si O O Si O O Si Si O Si O Si O O Si Si Si O O O O O Si O O O O O O O O O Si O O O Si O Si O Si O O O Si O Hf Hf Hf O O O O O O O O O O O O Hf Hf Hf O O Hf Hf Hf O Hf Hf O Hf Hf O O O O O Hf O O O Hf Hf O Hf O O O Hf O Hf O O O O O O O O Hf O O O O O O Hf Hf Hf O Hf O O O O O O O Mg Sr O O Sr O Mg O Mg Mg Mg Mg O", "tags": "1110001011101001010110000001010001111000110010010101001010110110100101012222112221122111111211222121212111221111211122122111122222122121222111221111111111111111", "positions_angstrom": [[9.552, 4.831, 11.203], [9.016, 5.076, 9.665], [2.001, 9.959, 10.491], [1.648, 9.165, 5.461], [3.771, 7.743, 5.083], [7.476, 1.032, 5.724], [0.463, 2.567, 12.332], [8.667, 5.42, 8.137], [8.992, 6.798, 15.168], [9.605, 3.184, 11.517], [2.923, 5.902, 13.906], [5.131, 8.196, 5.87], [6.621, 2.36, 13.855], [7.151, 5.95, 8.017], [3.136, 3.356, 7.026], [8.899, 7.989, 14.145], [9.757, 3.975, 6.115], [8.411, 5.416, 12.139], [4.71, 3.02, 6.998], [5.484, 5.346, 12.817], [1.995, 4.376, 9.162], [0.182, 9.459, 6.077], [2.316, 7.725, 5.78], [6.136, 0.165, 7.746], [9.752, 8.157, 5.74], [8.655, 4.036, 7.304], [6.038, 0.501, 6.187], [10.23, 9.089, 11.768], [9.465, 2.635, 5.31], [1.924, 4.409, 10.796], [4.958, 1.707, 6.06], [1.26, 6.576, 5.36], [10.224, 6.617, 5.925], [1.797, 10.026, 15.192], [0.591, 0.927, 12.375], [5.577, 1.137, 9.033], [5.79, -0.014, 13.039], [5.891, 5.716, 7.028], [1.317, 1.88, 8.328], [0.708, 3.971, 6.832], [3.516, 9.464, 10.314], [3.949, 4.901, 13.059], [0.189, 0.71, 8.487], [9.818, 6.382, 7.496], [6.604, 8.156, 11.947], [0.458, 9.828, 7.653], [9.933, 0.17, 5.361], [6.633, 1.333, 10.194], [9.016, 1.282, 6.078], [1.659, 2.89, 11.253], [6.062, 6.858, 5.854], [10.211, 0.434, 9.979], [9.345, 1.273, 7.698], [4.539, 5.926, 7.92], [3.582, 7.967, 9.653], [2.402, 7.455, 7.39], [5.213, 9.762, 17.03], [9.585, 5.311, 5.187], [0.597, 10.282, 11.222], [0.621, 5.32, 11.24], [4.741, 8.423, 7.441], [4.868, 8.259, 14.013], [7.059, 0.816, 13.804], [5.104, 2.772, 8.543], [5.418, 8.936, 12.646], [5.697, 9.625, 5.364], [1.774, 3.389, 7.897], [1.844, 9.597, 16.822], [5.662, 4.224, 6.429], [3.844, 3.532, 13.884], [3.788, 7.325, 8.196], [4.342, 0.157, 9.595], [5.271, 4.126, 22.201], [8.771, 9.378, 22.22], [7.02, 1.461, 21.105], [8.771, 0.346, 20.827], [3.545, 6.947, 18.978], [10.834, 0.254, 15.215], [7.022, 8.084, 22.589], [5.272, 2.873, 20.617], [8.774, 8.127, 20.634], [7.1, 6.96, 18.821], [1.813, 4.47, 16.729], [7.018, 5.273, 22.634], [7.017, 0.027, 22.641], [6.911, 4.256, 18.656], [6.938, 1.738, 18.931], [3.532, 5.737, 17.294], [5.269, 8.343, 18.523], [6.946, 5.68, 17.128], [5.201, 6.971, 17.02], [5.271, 0.345, 20.819], [10.605, 5.693, 17.295], [1.774, 3.104, 18.486], [5.27, 9.38, 22.216], [1.77, 0.347, 20.82], [1.77, 4.127, 22.207], [8.762, 3.186, 18.513], [5.273, 8.125, 20.633], [7.07, 0.432, 17.308], [8.769, 4.125, 22.205], [10.619, 4.243, 18.732], [3.52, 0.03, 22.637], [8.394, 0.386, 13.066], [3.575, 1.758, 18.98], [5.265, 4.452, 16.671], [3.522, 6.716, 21.114], [10.517, 2.834, 22.58], [10.582, 9.527, 18.684], [1.765, 1.645, 17.14], [5.267, 3.108, 18.467], [1.767, 8.339, 18.529], [10.524, 8.086, 22.59], [8.792, 8.4, 18.506], [10.482, 1.764, 18.965], [8.986, 7.192, 16.824], [8.771, 5.601, 20.821], [10.52, 1.464, 21.109], [7.005, 9.479, 18.776], [10.522, 6.717, 21.115], [3.522, 5.274, 22.634], [3.467, 9.495, 18.792], [3.281, 0.245, 15.221], [10.497, 6.986, 18.947], [1.646, 8.903, 14.082], [3.522, 2.834, 22.572], [1.766, 2.874, 20.623], [10.522, 0.029, 22.641], [3.521, 1.463, 21.103], [8.77, 2.874, 20.62], [3.537, 4.274, 18.664], [10.52, 5.274, 22.635], [1.772, 5.598, 20.821], [8.736, 1.808, 17.044], [1.771, 8.124, 20.633], [10.396, 0.533, 17.252], [1.771, 9.381, 22.216], [7.021, 6.716, 21.113], [7.019, 2.832, 22.574], [3.497, 0.48, 17.38], [8.78, 4.671, 17.135], [1.859, 6.946, 17.072], [5.272, 5.599, 20.816], [3.521, 8.086, 22.587], [8.746, 9.807, 17.032], [7.529, 6.024, 15.112], [6.851, 0.194, 15.286], [5.059, 9.857, 15.082], [8.016, 9.87, 10.878], [5.157, 1.821, 16.854], [0.62, 3.268, 13.718], [6.798, 3.427, 11.709], [3.276, 4.922, 11.507], [9.887, 9.618, 13.687], [3.998, 9.067, 11.822], [7.085, 6.521, 13.094], [1.442, 4.675, 14.645], [5.226, 3.034, 15.113], [3.016, 7.76, 13.482], [10.355, 5.88, 15.207]]}, "run_times": ["melt and quench of 2 cells with the learned potential PET-MAD, 64 runs (160 atoms): 2,382 to 5,599 s each on 4 vCPUs (AMD EPYC, Intel Xeon).", "r²SCAN relaxation, 128 runs (160 atoms): 110 to 929 s each on 16 vCPUs (AMD EPYC, Intel Xeon).", "HSE06 single point, 4 runs (160 atoms): 426 to 671 s each on 16 vCPUs (AMD EPYC)."]}